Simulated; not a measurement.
{"formula": "TiB2", "space_group": "P6/mmm", "property": "shifts of the vibrations at Γ with pressure", "method": {"name": "harmonic modes at Γ, from force constants by perturbation theory in r²SCAN, in cells with 2% less and more volume, with the shape and atoms relaxed", "program": "The DFT code, with our own scripts for the modes and their slopes", "known_error": "In our only test on a metal, Sb, the slope was nearly twice the measured one, while in 14 insulators without moments, half of 62 measured slopes, all under 10 cm⁻¹ per GPa, were met within 0.4."}, "notes": ["A Grüneisen parameter is −d ln ν/d ln V, and a slope is that times the frequency over the bulk modulus, both at zero pressure and 0 K.", "In our tests, two codes' Grüneisen parameters differed by up to 0.15 for lines above 170 cm⁻¹, and mostly by up to 0.4 for those from 90 to 150, and none under 90 was compared.", "The k-points can move a metal's low modes far: in our tests a denser mesh raised one by half in one metal, and made a large imaginary one real in another."], "caution": "Some of these results are doubtful; see the notes after them.", "values": {"highest_mode_slope_cm-1_per_GPa": 4.2, "highest_mode_gruneisen_parameter": 1.23, "least_gruneisen_parameter_of_modes_from_50_cm-1": 0.92, "modes": [{"frequency_cm-1": 519, "symmetry": "E1u", "allowed_in": "infrared", "gruneisen_parameter": 1.42, "slope_cm-1_per_GPa": 2.9, "kinetic_energy_and_motion": "B 69%, Ti 31%"}, {"frequency_cm-1": 520, "symmetry": "A2u", "allowed_in": "infrared", "gruneisen_parameter": 1.91, "slope_cm-1_per_GPa": 3.9, "kinetic_energy_and_motion": "B 69%, Ti 31%"}, {"frequency_cm-1": 552, "symmetry": "B1g", "allowed_in": "neither Raman nor infrared", "gruneisen_parameter": 0.92, "slope_cm-1_per_GPa": 2.0, "kinetic_energy_and_motion": "B 100%"}, {"frequency_cm-1": 890, "symmetry": "E2g", "allowed_in": "Raman", "gruneisen_parameter": 1.23, "slope_cm-1_per_GPa": 4.2, "kinetic_energy_and_motion": "B 100%; stretches B–B"}], "bulk_modulus_GPa": 258, "percent_change_of_axes_for_1_percent_of_volume": {"a": 0.29, "c": 0.42}}, "measured": ["Measured: bulk modulus 256 GPa (hexagonal, from single-crystal elastic constants).", "Measured: bulk modulus 250 GPa (single crystal, 300 K, rectangular parallelepiped resonance).", "Measured: bulk modulus 244 GPa."], "structure": {"cell": {"a": 3.025, "c": 3.222}, "sites": [["Ti", "1a", 0, 0, 0], ["B", "2d", "1/3", "2/3", 0.5]], "relaxed_in": "r²SCAN", "starting_structure": "a measured one from the Crystallography Open Database"}, "ground_state": {"method": "r²SCAN", "program": "dft", "energy_above_hull_meV_per_atom": 0, "magnetic_order": "none"}, "notes_on_the_results": {"notes": ["If it's really a metal, free electrons largely hide the infrared lines.", "A separate calculation of its harmonic spectrum, by frozen waves, found no imaginary mode at its own wavevectors."]}, "run_times": {"this_property": ["r²SCAN relaxation in a fixed cell, 5 runs (3 atoms, 10,164 k-points, 1 step): 5 to 13 s each on 4 vCPUs, summing to 39 s.", "r²SCAN DFPT Γ-point phonons with their ground state, 3 runs (3 atoms, 9,680 k-points): 45 to 53 s each on 16 vCPUs, summing to 2.4 min.", "Together these used 41 vCPU-minutes."]}}